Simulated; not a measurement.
{"formula": "Ti2Sb", "space_group": "Pnma", "property": "relaxed structure and formation energy", "method": {"name": "r²SCAN", "program": "dft", "known_error": "On compounds other than oxides and halides in our tests, it missed measured formation enthalpies by 0.06 eV per atom and volumes by 1.6% on average. Its competing phases and elements may have used any of our builds. Put on one zero, their energies agreed within 0.13 meV per atom in nine of ten, but about one magnetic run in fifty ended in another state."}, "notes": ["A learned potential took the relaxation's first steps, and DFT finished it. No distortion of lower symmetry was looked for, except any that an order of spins or orbitals brings, so the crystal may be unstable against one.", "The values with spin–orbit coupling rest on a further run, with no atom moved. All the others leave it out.", "The hull is built from a list of measured and predicted phases of these elements, in the same method. Most of those were relaxed by a learned potential and then loosely by DFT, which in a few left the potential's cell as it was.", "In our tests the cohesive energies of 22 transition metals missed by 0.4 eV per atom on average, and a compound carries its elements' errors in proportion.", "The states at the Fermi level are averaged over about 0.1 eV.", "A label such as Ti1 counts that element's sites, in the structure's order.", "The formation energy is relative to ω-Ti (lower in r²SCAN than its usual form) and rhombohedral Sb."], "structure": {"cell": {"a": 6.974, "b": 3.709, "c": 8.707}, "sites": [["Ti", "4c", 0.0706, 0.25, 0.1877], ["Ti", "4c", 0.1246, 0.25, 0.5707], ["Sb", "4c", 0.2245, 0.25, 0.8761]], "relaxed_in": "r²SCAN", "before_relaxation": {"source": "a calculated one from the Alexandria database", "space_group": "Pnma", "cell": {"a": 7.02, "b": 3.696, "c": 8.753}, "sites": [["Ti", "4c", 0.0713, 0.25, 0.1907], ["Ti", "4c", 0.1228, 0.25, 0.5728], ["Sb", "4c", 0.2226, 0.25, 0.8784]]}}, "values": {"formation_energy_eV_per_atom": -0.522, "energy_above_hull_meV_per_atom": 29, "cohesive_energy_eV_per_atom": 4.49, "band_gap_eV": 0.0, "states_at_fermi_level_per_eV_per_atom": 0.74, "unenhanced_sommerfeld_coefficient_mJ_per_K2_per_mol_of_atoms": 1.74, "density_g_per_cm3": 6.41, "volume_Å3_per_atom": 18.77, "magnetic_order": "none", "formation_energy_with_spin_orbit_eV_per_atom": -0.521, "band_gap_with_spin_orbit_eV": 0.0, "states_at_fermi_level_with_spin_orbit_per_eV_per_atom": 0.74, "dimensions_of_bonding": 3, "is_polar": false, "nearest_neighbours_Å": {"Ti–Sb": 2.72}, "neighbours": {"Ti1": "5 Sb (2 at 2.83, 2 at 2.86 and 1 at 2.92 Å) and 5 Ti (2 at 3.00, 2 at 3.12 and 1 at 3.36 Å)", "Ti2": "4 Sb (2 at 2.72, 1 at 2.75 and 1 at 2.83 Å) and 7 Ti at 2.82 to 3.36 Å", "Sb": "9 Ti at 2.72 to 2.92 Å"}, "shortest_distances_of_other_pairs_Å": {"Sb–Sb": 3.71}, "lowest_mixture_of_other_formulas": [{"formula": "Ti11Sb5", "space_group": "I422", "share_of_atoms": 0.667, "formation_energy_eV_per_atom": -0.504, "structure_is_by_analogy": true}, {"formula": "Ti5Sb3", "space_group": "Pnma", "share_of_atoms": 0.333, "formation_energy_eV_per_atom": -0.562, "structure_is_from": "the Materials Project"}], "energy_above_that_mixture_meV_per_atom": 1}, "notes_on_the_results": {"notes": ["The crystal lies 29 meV per atom above another structure of this formula, one from our own calculations in space group Cmce. That structure has a formation energy of −0.551 eV per atom and 18.9 Å³ per atom, and is listed with 12 atoms in its primitive cell. On its own mesh of k-points, that structure's gap is zero in r²SCAN (a full calculation may find another magnetic order, and a gap that differs by about 1 eV).", "No lower state came from starting with parallel or opposed spins."]}, "run_times": {"relaxation_and_ground_state": ["The learned potential PET-MAD, first guess at the structure, which DFT may not use (12 atoms): 16 s on 4 vCPUs (AMD EPYC).", "r²SCAN single point, 9 runs (12 atoms): from 20 s (144 k-points, light settings) to 71 s (144 k-points, spin-polarised, light settings) on 4 vCPUs (Intel Xeon), summing to 6.8 min.", "r²SCAN single point, 3 runs (spin-polarised, light settings): from 15 s (12 atoms, 144 k-points) to 50 s (24 atoms, 80 k-points) on 16 vCPUs (Intel Xeon), summing to 1.9 min.", "r²SCAN relaxation (12 atoms, 168 k-points, 6 steps): 10 s on 16 vCPUs (Intel Xeon).", "r²SCAN single point with band energies (12 atoms, 192 k-points, bands at 198 k-points): 15 s on 16 vCPUs (Intel Xeon).", "r²SCAN single point with density of states (12 atoms, 108 k-points, 864-point k-mesh for the density of states): 14 s on 16 vCPUs (Intel Xeon).", "r²SCAN+SOC single point with density of states (12 atoms, 108 k-points, 864-point k-mesh for the density of states): 44 s on 16 vCPUs (Intel Xeon).", "Together these used 81 vCPU-minutes."]}}